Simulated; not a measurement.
{"formula": "InCr(BF4)2", "space_group": "C2/m", "property": "Bader charges", "method": {"name": "r²SCAN+U (U = 1 eV on Cr), with Bader's analysis of the density", "program": "our DFT code", "known_error": "In our tests on over 100 crystals, our DFT code's and VASP's mean charges of an element differed by 0.01 e in the median, and by about 0.3 e at most, in perchlorates, where our DFT code's match a calculation with all the electrons."}, "notes": ["A Bader charge is not an oxidation state: in a salt it's usually smaller, and in an alloy it also counts how the atoms share the space.", "Our own script averages the atoms' charges, and gives any maximum of the density on a bond between two like atoms of a non-metal or metalloid to those atoms.", "Electrons between the atoms, as in an electride, count as an atom's unless the density has a maximum there.", "The remaining notes are on the crystal's structure and ground state.", "r²SCAN+U can choose the wrong magnetic order, or give one to a crystal that really has none."], "caution": "The crystal's structure or ground state is in some doubt; see the notes after the results.", "values": {"mean_charges_e": {"In": 0.76, "Cr": 1.09, "B": 2.52, "F": -0.86}, "mean_basin_volumes_Å3": {"In": 28.7, "Cr": 14.8, "B": 1.0, "F": 15.6}}, "structure": {"cell": {"a": 12.28, "b": 5.204, "c": 5.857, "beta": 108.36}, "sites": [["In", "2a", 0, 0, 0], ["Cr", "2c", 0, 0, 0.5], ["B", "4i", 0.337, 0, 0.2581], ["F", "4i", 0.224, 0, 0.112], ["F", "4i", 0.4126, 0, 0.123], ["F", "8j", 0.1415, 0.2802, 0.5917]], "relaxed_in": "r²SCAN+U (U = 1 eV on Cr)", "starting_structure": "a calculated one from the Alexandria database"}, "ground_state": {"method": "r²SCAN+U", "program": "our DFT code", "energy_above_hull_meV_per_atom": 102, "magnetic_order": "antiferromagnetic"}, "notes_on_the_results": {"notes": ["The basins leave out 4% of the cell, where the density is under 0.001 electrons per bohr³.", "The remaining notes are on the crystal's structure and ground state.", "The crystal's relaxation began in space group P-3m1 with 12 atoms in the primitive cell, and didn't keep that symmetry.", "The lowest calculated mixture of competing phases rests on the fitted energy of Cr, with which that metal's compounds are usually off by 0.1 eV for each of its atoms, and seldom by over 0.3. Alloys and other metal-rich compounds of Cr are left out in r²SCAN+U, and one of them might lower the mixture.", "The ground state's Fermi level lies about 0.2 eV above a gap of about 0.8 eV, with 2 electrons between them for every 24 atoms, and about 0.7 eV below a gap of about 0.4 eV, with 2 holes between them for every 24 atoms.", "The crystal comes out as a metal with its U, which suits insulators: a U favours moments, and an order of charges or orbitals that would open a gap can be missed."]}, "run_times": {"this_property": ["Our DFT code, r²SCAN+U single point with Bader charges (24 atoms, 144 k-points, spin-polarised): 60 s on 16 vCPUs (AMD EPYC)."]}}